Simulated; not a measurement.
{"formula": "Rb3TlPu2Se6", "space_group": "C2/m", "property": "relaxed structure and formation energy", "method": {"name": "r²SCAN+rVV10", "program": "dft", "known_error": "On compounds of Pa to Cm in our tests, with or without rVV10, it missed over 50 measured formation enthalpies by 0.07 to 0.08 eV per atom and 147 volumes by 2.2% on average."}, "notes": ["A learned potential took the relaxation's first steps, and DFT finished it. No distortion of lower symmetry was looked for, except any that an order of spins or orbitals brings, so the crystal may be unstable against one.", "The values with spin–orbit coupling rest on a further run, with no atom moved and the spins started along c. All the others leave it out. With Pa to Cm we haven't tested the coupling's effect on the formation energy against measurement, and it can differ much between functionals and between programs.", "The hull is built from a list of measured and predicted phases of these elements, in the same method. Most of those were relaxed by a learned potential and then loosely by DFT, which in a few left the potential's cell as it was.", "In our tests the cohesive energies of Th to Cm missed by up to 1 eV per atom.", "Without spin–orbit coupling, which lowers free atoms of Tl, Pb, Bi and Po, the cohesive energy is too high.", "The density takes Pu's mass number as 244.", "A label such as Rb1 counts that element's sites, in the structure's order.", "The formation energy is relative to bcc Rb, hcp Tl, distorted δ-Pu (not its usual form, antiferromagnetic in r²SCAN+rVV10, unlike the real metal) and trigonal Se.", "Our list of phases has no other structure of this formula, so none was compared.", "A partly filled 5f shell has several states in r²SCAN, and a calculation can end in one that is up to 0.1 eV per atom above the lowest, with another gap and another ranking of the magnetic orders.", "The moments on plutonium are the spins alone, without the orbital moment, which opposes the spin and is usually as large or larger. The real moments on plutonium, and their order, may be quite different, or they may vanish. With five 5f electrons plutonium's real moment is about 1 μB at most, and with six it is zero, so a larger spin here doesn't mean a larger real moment.", "Plutonium has no stable isotope, so this crystal is radioactive.", "r²SCAN+rVV10 can choose the wrong magnetic order, or give one to a crystal that really has none."], "caution": "Some of these results are doubtful; see the notes after them.", "structure": {"cell": {"a": 7.566, "b": 13.137, "c": 8.151, "beta": 108.09}, "sites": [["Rb", "2a", 0, 0, 0], ["Rb", "4g", 0, 0.3496, 0], ["Tl", "2d", 0, 0.5, 0.5], ["Pu", "4h", 0, 0.1687, 0.5], ["Se", "4i", 0.1956, 0, 0.6931], ["Se", "8j", 0.2459, 0.1856, 0.2969]], "relaxed_in": "r²SCAN+rVV10", "before_relaxation": {"source": "a calculated one from the Alexandria database", "space_group": "C2/m", "cell": {"a": 7.649, "b": 13.215, "c": 8.269, "beta": 107.98}, "sites": [["Rb", "2a", 0, 0, 0], ["Rb", "4g", 0, 0.3461, 0], ["Tl", "2d", 0, 0.5, 0.5], ["Pu", "4h", 0, 0.1678, 0.5], ["Se", "4i", 0.195, 0, 0.6929], ["Se", "8j", 0.2471, 0.1859, 0.3022]]}}, "values": {"formation_energy_eV_per_atom": -1.456, "energy_above_hull_meV_per_atom": 29, "cohesive_energy_eV_per_atom": 3.83, "band_gap_eV": 0.16, "gap_is_direct": false, "least_direct_gap_eV": 0.18, "density_g_per_cm3": 6.14, "volume_Å3_per_atom": 32.09, "magnetic_order": "ferromagnetic", "kind_of_order_is_decided_in_this_method": false, "net_moment_μB_per_formula_unit": 8.0, "formation_energy_with_spin_orbit_eV_per_atom": -1.457, "band_gap_with_spin_orbit_eV": 0.19, "dimensions_of_bonding": 3, "is_polar": false, "nearest_neighbours_Å": {"Pu–Se": 2.85, "Tl–Se": 3.17, "Rb–Se": 3.28}, "neighbours": {"Rb1": "6 Se (2 at 3.28 and 4 at 3.53 Å) [RbSe₆ octahedron, angles 75 to 105°]", "Rb2": "6 Se (2 at 3.34, 2 at 3.45 and 2 at 3.56 Å) [RbSe₆ octahedron, angles 74 to 110°]", "Tl": "6 Se (2 at 3.17 and 4 at 3.23 Å) [TlSe₆ octahedron, angles 81 to 99°]", "Pu": "6 Se (4 at 2.85 and 2 at 2.86 Å) [PuSe₆ octahedron, angles 78 to 96°]", "Se1": "2 Pu at 2.85 Å (102° apart), 1 Tl at 3.17 Å and 3 Rb (1 at 3.28 and 2 at 3.45 Å)", "Se2": "2 Pu at 2.85 and 2.86 Å (99° apart), 1 Tl at 3.23 Å and 3 Rb (1 at 3.34, 1 at 3.53 and 1 at 3.56 Å)"}, "shortest_distances_of_other_pairs_Å": {"Rb–Rb": 3.95}, "lowest_mixture_of_other_formulas": [{"formula": "RbPuSe2", "space_group": "R-3m", "share_of_atoms": 0.667, "formation_energy_eV_per_atom": -1.82, "structure_is_by_analogy": true}, {"formula": "RbTlSe2", "space_group": "I4/mcm", "share_of_atoms": 0.333, "formation_energy_eV_per_atom": -0.816, "structure_is_by_analogy": true}], "energy_above_that_mixture_meV_per_atom": 29}, "notes_on_the_results": {"notes": ["Through its 6 Se, Tl shares edges with 6 Pu. Through its 6 Se, Pu shares edges with 3 Tl and 3 Pu. That count leaves out Rb.", "The magnetic order is undecided, since the states that were compared may fill their orbitals differently.", "The band gap is indirect, from a point near k = (0, 0.41, 0.5) to Γ. Both edges of the gap belong to the majority spin. The least direct gap within one spin lies at a point near k = (0, 0.35, 0.5). r²SCAN puts the filled 5f levels of plutonium too high and the empty ones too low, so the real gap may be much wider than r²SCAN's. Here k is in the reciprocal axes of the conventional cell.", "Spin–orbit coupling changes the gap by at most a third, and on average narrows the direct gaps by under a third of the least one, so the bands are taken not to be inverted by it."]}, "run_times": {"relaxation_and_ground_state": ["The learned potential PET-OMat, first guess at the structure, which DFT may not use (12 atoms): 8 s on 4 vCPUs (AMD EPYC).", "r²SCAN+rVV10 single point (12 atoms, 3×3×3 k-mesh, spin-polarised): 6.4 min on 4 vCPUs (AMD EPYC).", "r²SCAN+rVV10 single point, 13 runs (spin-polarised): from 26 s (12 atoms, 4×4×4 k-mesh, light settings) to 10 min (12 atoms, 128 k-points) on 16 vCPUs, summing to 40 min.", "r²SCAN+rVV10 relaxation, 4 runs (spin-polarised): from 3.2 min (12 atoms, 108 k-points, 2 steps) to 6.6 min (24 atoms, 32 k-points, 5 steps) on 16 vCPUs (Intel Xeon), summing to 18 min.", "r²SCAN+rVV10 relaxation, 2 runs (24 atoms, spin-polarised): 8.8 min (48 k-points, 2 steps) and 13 min (32 k-points, 5 steps) on 32 vCPUs (Intel Xeon).", "r²SCAN+rVV10 single point with band energies, 4 runs (12 atoms, spin-polarised): from 3.5 min (40 k-points, bands at 18 k-points) to 5.4 min (108 k-points, bands at 15 k-points) on 16 vCPUs (Intel Xeon), summing to 18 min.", "r²SCAN+rVV10+SOC single point with band energies, 2 runs (12 atoms, 40 k-points): 4.2 min (bands at 18 k-points) and 20 min (with a search for the band edges over many further k-points) on 16 vCPUs (Intel Xeon).", "Together these used 39 vCPU-hours."]}}